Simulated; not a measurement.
{"formula": "Cs4Rb3AgF8", "space_group": "C2/m", "property": "Bader charges", "method": {"name": "r²SCAN, with Bader's analysis of the density", "program": "our DFT code", "known_error": "In our tests on over 100 crystals, our DFT code's and VASP's mean charges of an element differed by 0.01 e in the median, and by about 0.3 e at most, in perchlorates, where our DFT code's match a calculation with all the electrons."}, "notes": ["A Bader charge is not an oxidation state: in a salt it's usually smaller, and in an alloy it also counts how the atoms share the space.", "Our own script averages the atoms' charges, and gives any maximum of the density on a bond between two like atoms of a non-metal or metalloid to those atoms.", "The remaining notes are on the crystal's structure and ground state.", "r²SCAN puts Cu's and Ag's filled d levels too high, so such a compound's gap is typically 1 to 2 eV too narrow, and can close."], "structure": {"cell": {"a": 14.088, "b": 8.043, "c": 8.063, "beta": 124.55}, "sites": [["Cs", "2a", 0, 0, 0], ["Cs", "2b", 0, 0.5, 0], ["Cs", "4f", 0.25, 0.25, 0.5], ["Rb", "2c", 0, 0, 0.5], ["Rb", "4e", 0.25, 0.25, 0], ["Ag", "2d", 0, 0.5, 0.5], ["F", "4i", 0.2471, 0, 0.2349], ["F", "4i", 0.2436, 0, 0.7561], ["F", "8j", 0.0056, 0.2714, 0.7231]], "relaxed_in": "r²SCAN", "starting_structure": "a calculated one from the Alexandria database"}, "values": {"mean_charges_e": {"Cs": 0.89, "Rb": 0.88, "Ag": 0.74, "F": -0.87}, "mean_basin_volumes_Å3": {"Cs": 34.2, "Rb": 25.8, "Ag": 23.7, "F": 17.3}}, "ground_state": {"method": "r²SCAN", "program": "our DFT code", "energy_above_hull_meV_per_atom": 48, "magnetic_order": "none"}, "run_times": {"this_property": ["Our DFT code, r²SCAN single point with Bader charges (16 atoms, 120 k-points): 16 s on 16 vCPUs (Intel Xeon)."]}}